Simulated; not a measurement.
{"title": "As in place of Si, by its depth in Br-covered Si(001)-2×1", "sort": "surface segregation", "process": "epitaxy on Si from the vapour, or its doping, pretreatment or contamination", "equation": "As (deep) + Si (shallow) → As (shallow) + Si (deep)", "surface": "Br-covered Si(001)-2×1: rows of dimers, eight to a cell. Each dangling bond bears Br.", "series": [{"series": "surface segregation, as the cover changes (dopant: As; crystal: Si; face: (001)-2×1)", "what_changes": "the cover", "here": "Br"}, {"series": "surface segregation, as the dopant changes (crystal: Si; face: (001)-2×1; cover: Br)", "what_changes": "the dopant", "here": "As"}], "method": {"slab": "The slab has 14 atomic layers, and was built at the bulk's r²SCAN+rVV10 lattice constants. Its lowest two layers are held, as is the underside's ending of H. The top's reconstruction and cover were chosen, and weren't tested against others. The dopant was relaxed from the lattice's sites. No other form, such as an interstitial, was searched for. For this record DFT relaxed all but the 64 held atoms of the slab's 272 (Si₂₂₃AsH₃₂Br₁₆), in a periodic cell of 15.37 by 15.37 Å at 90° (2.36 nm²) that is 32.5 Å high.", "dft": "Plane-wave PAW DFT in our DFT code, with a cutoff of 510 eV (around which the plane waves fade out), the single k-point (0.25, 0.25), Gaussian smearing of 0.02 eV and a dipole correction. Each gas is one molecule in a box, at the same cutoff. Structures were converged on r²SCAN+rVV10's own forces, to 0.03 eV/Å unless a doubt says otherwise, by our optimiser, in which a learned potential only chooses the next point. Each energy is then a single point with a search for lower electronic states, magnetic ones included. The values in HSE06-D3(BJ), rev-vdW-DF2, RPBE and ωB97M-V are such single points on r²SCAN+rVV10's structures, and not those methods' own minima or saddles. RPBE has no dispersion term, so can put a state that dispersion binds, as it does a large adsorbed molecule, far too high. The values on a finer k-mesh are single points on the same structures.", "search": "Each slab was relaxed by DFT from the built lattice, with no search for rebuilt forms, so a lower form may exist."}, "known_errors": ["This sort of step missed our check against measurements. Against 6 measured segregation enthalpies on Si(001) and Ge(001), r²SCAN+rVV10 was off by 0.29 eV on average (53% of their mean size), and too low in 4. On the same structures the error was 0.30 eV (53%) in HSE06-D3(BJ), 0.26 eV (47%) in rev-vdW-DF2, 0.28 eV (51%) in RPBE. Of 9 differences over 0.3 eV between those cases, r²SCAN+rVV10 had the right sign in 8, and was off by 0.39 eV (72%) on average. The references are all one laboratory's, from growth that may not have reached equilibrium, and no compound was checked.", "On our structures, mostly of non-metals, VASP's single points repeated 133 of r²SCAN+rVV10's barriers to 0.008 eV on average (1% of their mean size), and 159 reaction energies to 0.012 eV (1%). A finer k-mesh moved such values by under 0.01 eV on average (under 1%), and by 0.17 eV at most.", "Segregation energies can depend more on the k-mesh than that average, where the dopant gives a carrier. A dopant can also give its carrier to the surface's own states, and its energy then needn't have levelled off by the deep reference's layer.", "Energies are electronic ones, extrapolated to no smearing, with no zero-point, thermal or entropy terms and no spin–orbit coupling. They hold for this slab and coverage, and the slab's size wasn't varied for this case."], "values": [{"quantity": "segregation energy to the top atomic layer", "definition": "The neutral slab's energy with the As atom there, less that with it in the ninth atomic layer, so it's negative where the shallower site is favoured. There is one As atom to 236 Å² of the face, so neither state is the dilute bulk's. In a covered site the As atom starts bonded to that site's Br.", "eV": {"r²SCAN+rVV10": 0.53, "HSE06-D3(BJ)": 0.52, "rev-vdW-DF2": 0.45, "RPBE": 0.38, "r²SCAN+rVV10 on a finer k-mesh": 0.61}, "agreement": "The slab's 3 methods with dispersion agree on the sign, and span 0.08 eV, or 15% of r²SCAN+rVV10's value. RPBE, without dispersion, has the same sign as r²SCAN+rVV10."}, {"quantity": "segregation energy to the second atomic layer", "definition": "As for the value before, at this site.", "eV": {"r²SCAN+rVV10": -0.06, "HSE06-D3(BJ)": -0.07, "rev-vdW-DF2": -0.05, "RPBE": -0.02, "r²SCAN+rVV10 on a finer k-mesh": -0.1}, "agreement": "The slab's 3 methods with dispersion agree on the sign, and span 0.02 eV."}, {"quantity": "segregation energy to the third atomic layer (between the dimer rows)", "definition": "As for the value before, at this site.", "eV": {"r²SCAN+rVV10": 0.11, "HSE06-D3(BJ)": 0.12, "rev-vdW-DF2": 0.1, "RPBE": 0.09, "r²SCAN+rVV10 on a finer k-mesh": 0.13}, "agreement": "The slab's 3 methods with dispersion agree on the sign, and span 0.02 eV, or 18% of r²SCAN+rVV10's value. RPBE, without dispersion, has the same sign as r²SCAN+rVV10."}, {"quantity": "segregation energy to the third atomic layer (under a dimer row)", "definition": "As for the value before, at this site.", "eV": {"r²SCAN+rVV10": -0.07, "HSE06-D3(BJ)": -0.12, "rev-vdW-DF2": -0.04, "RPBE": 0.01, "r²SCAN+rVV10 on a finer k-mesh": -0.1}, "agreement": "The slab's 3 methods with dispersion agree on the sign, and span 0.08 eV."}, {"quantity": "segregation energy to the fourth atomic layer (between the dimer rows)", "definition": "As for the value before, at this site.", "eV": {"r²SCAN+rVV10": 0.04, "HSE06-D3(BJ)": 0.06, "rev-vdW-DF2": 0.03, "RPBE": 0.03, "r²SCAN+rVV10 on a finer k-mesh": 0.05}, "agreement": "The slab's 3 methods with dispersion agree on the sign, and span 0.03 eV."}, {"quantity": "segregation energy to the fourth atomic layer (under a dimer row)", "definition": "As for the value before, at this site.", "eV": {"r²SCAN+rVV10": -0.04, "HSE06-D3(BJ)": -0.05, "rev-vdW-DF2": -0.03, "RPBE": -0.03, "r²SCAN+rVV10 on a finer k-mesh": -0.04}, "agreement": "The slab's 3 methods with dispersion agree on the sign, and span 0.02 eV."}, {"quantity": "segregation energy to the sixth atomic layer", "definition": "As for the value before, at this site.", "eV": {"r²SCAN+rVV10": 0.01, "HSE06-D3(BJ)": 0.02, "rev-vdW-DF2": 0.01, "RPBE": 0.01, "r²SCAN+rVV10 on a finer k-mesh": -0.01}, "agreement": "The slab's 3 methods with dispersion agree on the sign, and span 0.01 eV."}, {"quantity": "segregation energy to the top atomic layer, with that site's Br gone to the gas as ½ Br₂", "definition": "The energy of the slab with a bare As atom in its top layer and of half a Br₂ molecule, less that of the wholly covered slab with the As atom in the ninth atomic layer.", "eV": {"r²SCAN+rVV10": 0.42, "HSE06-D3(BJ)": 0.42, "rev-vdW-DF2": 0.31, "RPBE": -0.14, "r²SCAN+rVV10 on a finer k-mesh": 0.5}, "agreement": "The slab's 3 methods with dispersion agree on the sign, and span 0.11 eV, or 26% of r²SCAN+rVV10's value. RPBE, without dispersion, has the opposite sign to r²SCAN+rVV10."}], "notes": ["HSE06-D3(BJ)'s values are less sure, since the program warned of the state “As in the second atomic layer”, the state “As in the third atomic layer (between the dimer rows)”, the state “As in the third atomic layer (under a dimer row)”, the state “As in the fourth atomic layer (between the dimer rows)”, the state “As in the fourth atomic layer (under a dimer row)”, the state “As in the sixth atomic layer” and the state “As in the ninth atomic layer” (gap may close)."], "states": {"about": "All of these are r²SCAN+rVV10's, unless a key names another method. An atom's number is its place in the cell, and a bonded neighbour is any atom within about 1.3 times the sum of the covalent radii, which at a saddle can be a mere contact. Bader's charges are left out where their basins were doubtful, and on a slab with covalent bonds between like atoms, where their signs can mislead. Löwdin's are on another scale, and are too positive by the electrons that their orbitals miss, as their mean shows. Atoms' moments are Hirshfeld's. A slab's gap and edges are those of the whole thin slab at its k-points, surface states and underside included, so they aren't the material's own. Those points omit Γ, so they can overstate even the slab's gap, and serve only to compare states. Where a molecule has no bound empty level, its LUMO is a state of its box. The dipole is the whole cell's, and is positive where its positive end is on top.", "each": [{"state": "As in the top atomic layer", "formula": "Si₂₂₃AsH₃₂Br₁₆", "forms_relaxed_by_dft": 1, "bonded_neighbours_Å": {"As11": "Si27 2.43, Si23 2.43, Si12 2.48, Br271 2.57"}, "loewdin_charges_e": {"As11": 0.13, "mean of all atoms": 0.04}, "moments_muB": {"cell": 1.0, "Br271": 0.37, "As11": 0.19}, "gap_eV": {"r²SCAN+rVV10": 0.54, "HSE06-D3(BJ)": 0.87}, "band_edges_from_the_vacuum_eV": {"r²SCAN+rVV10": {"highest_filled": -5.29, "lowest_empty": -4.76}, "HSE06-D3(BJ)": {"highest_filled": -5.48, "lowest_empty": -4.6}}, "dipole_e_Å": -1.04, "positions_Å": "As11 8.34 7.69 24.66; Si12 10.81 7.69 24.46; Si23 7.80 5.77 23.26; Si27 7.80 9.60 23.26; Br271 7.81 7.69 27.17"}, {"state": "As in the second atomic layer", "formula": "Si₂₂₃AsH₃₂Br₁₆", "forms_relaxed_by_dft": 1, "bonded_neighbours_Å": {"As23": "Si39 2.41, Si11 2.43, Si7 2.44, Si38 2.46"}, "loewdin_charges_e": {"As23": -0.01, "mean of all atoms": 0.04}, "moments_muB": {"cell": 0.92}, "gap_eV": {"r²SCAN+rVV10": 0.05, "HSE06-D3(BJ)": 0.12}, "band_edges_from_the_vacuum_eV": {"HSE06-D3(BJ)": {"highest_filled": -4.42, "lowest_empty": -4.3}}, "dipole_e_Å": -0.62, "positions_Å": "Si7 8.47 3.76 24.50; Si11 8.46 7.76 24.49; As23 7.79 5.76 23.29; Si38 5.71 5.77 21.97; Si39 9.66 5.76 21.78"}, {"state": "As in the third atomic layer (between the dimer rows)", "formula": "Si₂₂₃AsH₃₂Br₁₆", "forms_relaxed_by_dft": 1, "bonded_neighbours_Å": {"As38": "Si22 2.44, Si23 2.45, Si58 2.46, Si54 2.46"}, "loewdin_charges_e": {"As38": 0.02, "mean of all atoms": 0.04}, "moments_muB": {"cell": 0.98}, "gap_eV": {"r²SCAN+rVV10": 0.07, "HSE06-D3(BJ)": 0.15}, "band_edges_from_the_vacuum_eV": {"HSE06-D3(BJ)": {"highest_filled": -4.5, "lowest_empty": -4.35}}, "dipole_e_Å": -0.7, "positions_Å": "Si22 3.68 5.77 23.32; Si23 7.85 5.76 23.32; As38 5.77 5.77 22.04; Si54 5.77 3.77 20.59; Si58 5.76 7.76 20.59"}, {"state": "As in the third atomic layer (under a dimer row)", "formula": "Si₂₂₃AsH₃₂Br₁₆", "forms_relaxed_by_dft": 1, "bonded_neighbours_Å": {"As39": "Si55 2.40, Si59 2.41, Si24 2.42, Si23 2.42"}, "loewdin_charges_e": {"As39": 0.01, "mean of all atoms": 0.04}, "moments_muB": {"cell": 0.98}, "gap_eV": {"r²SCAN+rVV10": 0.06, "HSE06-D3(BJ)": 0.15}, "band_edges_from_the_vacuum_eV": {"HSE06-D3(BJ)": {"highest_filled": -4.52, "lowest_empty": -4.37}}, "dipole_e_Å": -0.74, "positions_Å": "Si23 7.75 5.77 23.31; Si24 11.47 5.76 23.31; As39 9.61 5.77 21.76; Si55 9.61 3.77 20.42; Si59 9.60 7.76 20.42"}, {"state": "As in the fourth atomic layer (between the dimer rows)", "formula": "Si₂₂₃AsH₃₂Br₁₆", "forms_relaxed_by_dft": 1, "bonded_neighbours_Å": {"As58": "Si74 2.45, Si75 2.45, Si42 2.45, Si38 2.45"}, "loewdin_charges_e": {"As58": 0.01, "mean of all atoms": 0.04}, "moments_muB": {"cell": 0.84}, "gap_eV": {"r²SCAN+rVV10": 0.04, "HSE06-D3(BJ)": 0.12}, "band_edges_from_the_vacuum_eV": {"HSE06-D3(BJ)": {"highest_filled": -4.48, "lowest_empty": -4.36}}, "dipole_e_Å": -0.67, "positions_Å": "Si38 5.77 5.71 22.09; Si42 5.76 9.67 22.09; As58 5.77 7.69 20.65; Si74 3.83 7.69 19.15; Si75 7.70 7.68 19.15"}, {"state": "As in the fourth atomic layer (under a dimer row)", "formula": "Si₂₂₃AsH₃₂Br₁₆", "forms_relaxed_by_dft": 1, "bonded_neighbours_Å": {"As59": "Si43 2.40, Si39 2.40, Si76 2.41, Si75 2.41"}, "loewdin_charges_e": {"As59": 0.03, "mean of all atoms": 0.04}, "moments_muB": {"cell": 0.67}, "gap_eV": {"r²SCAN+rVV10": 0.03, "HSE06-D3(BJ)": 0.11}, "band_edges_from_the_vacuum_eV": {"HSE06-D3(BJ)": {"highest_filled": -4.49, "lowest_empty": -4.38}}, "dipole_e_Å": -0.69, "positions_Å": "Si39 9.61 5.71 21.83; Si43 9.61 9.66 21.83; As59 9.61 7.69 20.46; Si75 7.58 7.69 19.16; Si76 11.63 7.69 19.16"}, {"state": "As in the sixth atomic layer", "formula": "Si₂₂₃AsH₃₂Br₁₆", "forms_relaxed_by_dft": 1, "bonded_neighbours_Å": {"As87": "Si102 2.41, Si71 2.42, Si75 2.42, Si103 2.43"}, "loewdin_charges_e": {"As87": 0.04, "mean of all atoms": 0.04}, "gap_eV": {"r²SCAN+rVV10": 0.0, "HSE06-D3(BJ)": 0.08}, "dipole_e_Å": -0.78, "positions_Å": "Si71 7.65 3.79 19.24; Si75 7.64 7.74 19.24; As87 7.66 5.77 17.84; Si102 5.71 5.77 16.42; Si103 9.67 5.76 16.47"}, {"state": "As in the ninth atomic layer", "formula": "Si₂₂₃AsH₃₂Br₁₆", "forms_relaxed_by_dft": 1, "bonded_neighbours_Å": {"As139": "Si122 2.42, Si151 2.42, Si155 2.42, Si123 2.43"}, "loewdin_charges_e": {"As139": 0.03, "mean of all atoms": 0.04}, "gap_eV": {"r²SCAN+rVV10": 0.0, "HSE06-D3(BJ)": 0.09}, "dipole_e_Å": -0.99, "positions_Å": "Si122 5.71 7.69 15.15; Si123 9.67 7.68 15.19; As139 7.70 7.69 13.76; Si151 7.70 5.71 12.37; Si155 7.69 9.67 12.37"}, {"state": "As in the top atomic layer, without that site's Br", "formula": "Si₂₂₃AsH₃₂Br₁₅", "forms_relaxed_by_dft": 1, "bonded_neighbours_Å": {"As11": "Si23 2.41, Si27 2.41, Si12 2.46"}, "loewdin_charges_e": {"As11": -0.08, "mean of all atoms": 0.04}, "gap_eV": {"r²SCAN+rVV10": 1.31, "HSE06-D3(BJ)": 1.73}, "band_edges_from_the_vacuum_eV": {"r²SCAN+rVV10": {"highest_filled": -5.84, "lowest_empty": -4.53}, "HSE06-D3(BJ)": {"highest_filled": -6.13, "lowest_empty": -4.4}}, "dipole_e_Å": -0.88, "positions_Å": "As11 8.27 7.69 24.72; Si12 10.71 7.69 24.46; Si23 7.82 5.83 23.25; Si27 7.82 9.54 23.25"}, {"state": "Br₂ in the gas", "formula": "Br₂", "bonded_neighbours_Å": {"Br1": "Br2 2.29"}, "loewdin_charges_e": {"Br1": 0.03, "mean of all atoms": 0.03}, "homo_lumo_gap_eV": {"r²SCAN+rVV10": 2.65, "HSE06-D3(BJ)": 3.71}}]}, "run_times": ["a run of our DFT code that needed more memory, 8 runs (272 atoms): 332 to 1,191 s each on 16 vCPUs (AMD EPYC, Intel Xeon).", "r²SCAN+rVV10 relaxation in our DFT code, with the learned potential PET-MAD choosing the steps, 8 runs (272 atoms): 292 to 1,051 s each on 32 vCPUs (AMD EPYC, Intel Xeon).", "r²SCAN+rVV10 single point in our DFT code, with a search for lower electronic states, 9 runs (271 to 272 atoms): 267 to 1,485 s each on 16 vCPUs (AMD EPYC, Intel Xeon).", "r²SCAN+rVV10 relaxation in our DFT code, with the learned potential PET-MAD choosing the steps (271 atoms): 312 s on 16 vCPUs (Intel Xeon).", "r²SCAN+rVV10 relaxation of a molecule in our DFT code, with the learned potential PET-MAD choosing the steps (2 atoms): 43 s on 8 vCPUs (Intel Xeon).", "r²SCAN+rVV10 single point of a molecule in our DFT code, with a search for lower electronic states, 2 runs (2 atoms): 15 to 18 s each on 8 vCPUs (AMD EPYC).", "rev-vdW-DF2 single point in our DFT code, with a search for lower electronic states, 9 runs (271 to 272 atoms): 169 to 957 s each on 16 vCPUs (AMD EPYC, Intel Xeon).", "RPBE single point in our DFT code, with a search for lower electronic states, 9 runs (271 to 272 atoms): 243 to 433 s each on 16 vCPUs (AMD EPYC, Intel Xeon).", "HSE06-D3(BJ) single point in our DFT code, with a search for lower electronic states, 9 runs (271 to 272 atoms): 39 to 57 s each on one H100.", "r²SCAN+rVV10 single point in our DFT code, with a search for lower electronic states, 2 runs (272 atoms): 976 to 1,465 s each on 60 vCPUs (AMD EPYC).", "a run of our DFT code that needed more memory, 7 runs (271 to 272 atoms): 486 to 1,263 s each on 60 vCPUs (AMD EPYC).", "r²SCAN+rVV10 single point in our DFT code, with a search for lower electronic states, 7 runs (271 to 272 atoms): 578 to 1,466 s each on 32 vCPUs (AMD EPYC).", "ωB97M-V single point in our DFT code, with a search for lower electronic states (271 atoms): 150 s on one H100.", "rev-vdW-DF2 single point of a molecule in our DFT code, with a search for lower electronic states (2 atoms): 70 s on 8 vCPUs (Intel Xeon).", "RPBE single point of a molecule in our DFT code, with a search for lower electronic states (2 atoms): 7 s on 8 vCPUs (AMD EPYC).", "HSE06-D3(BJ) single point of a molecule in our DFT code, with a search for lower electronic states (2 atoms): 77 s on 8 vCPUs (Intel Xeon).", "ωB97M-V single point of a molecule in our DFT code, with a search for lower electronic states (2 atoms): 26 s on 8 vCPUs (AMD EPYC)."]}